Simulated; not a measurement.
{"formula": "LaO(O2)", "space_group": "Cmcm", "property": "band gap and magnetic moments under pressure", "method": {"name": "r²SCAN, from cells of slightly less and more volume with the shape and atoms relaxed, at 0 K", "program": "dft", "known_error": "In our tests of r²SCAN on nine mostly stiff crystals without moments, the gap's dE/d ln V was on average 1.0 eV from the measured one and its dE/dP 7 meV per GPa, though a soft crystal's error per GPa can be many times that, and those tests say nothing of a magnet's slopes."}, "notes": ["The remaining notes are on the crystal's structure and ground state.", "Where the moments lie on non-metals, the gap in r²SCAN can be far narrower than a hybrid functional's.", "r²SCAN can choose the wrong magnetic order, or give one to a crystal that really has none."], "caution": "Some of these results are doubtful; see the notes after them.", "structure": {"cell": {"a": 4.089, "b": 12.915, "c": 4.079}, "sites": [["La", "4c", 0, 0.1538, 0.25], ["O", "4c", 0, 0.741, 0.25], ["O", "8g", 0.1614, 0.4429, 0.25]], "relaxed_in": "r²SCAN", "starting_structure": "a calculated one from the Alexandria database"}, "values": {"gap_slope_with_pressure_meV_per_GPa": 1.6, "gap_slope_with_log_volume_eV": -0.15, "least_direct_gap_slope_with_log_volume_eV": -0.66, "log_moment_slope_with_log_volume": 0.2, "hydrostatic_bulk_modulus_GPa": 92.9}, "ground_state": {"method": "r²SCAN", "program": "dft", "energy_above_hull_meV_per_atom": 59, "band_gap_eV": 0.81, "magnetic_order": "antiferromagnetic", "kind_of_order_is_decided_in_this_method": false}, "notes_on_the_results": {"notes": ["With 2% less and more volume (steps of 0.02 in ln V), and the shape and atoms relaxed, in the same magnetic order, the pressure changes by +1.98 and −1.74 GPa, which is a bulk modulus of 92.9 GPa. Each 1% of volume changes a by 0.25%, b by 0.63% and c by 0.12%.", "The r²SCAN gap changes by +2 meV when squeezed and by −4 meV when stretched, so dE/d ln V is −0.15 eV and dE/dP is 1.6 meV per GPa.", "The least direct gap changes by +14 meV when squeezed and by −12 meV when stretched, so its dE/d ln V is −0.66 eV and its dE/dP is 7.1 meV per GPa.", "The integral of the spin density's size, which is 0.26 μB per atom, changes by −0.42% when squeezed and by +0.39% when stretched, so d ln m/d ln V is 0.20.", "A slope of under 1 eV in the volume is within the method's error, so even its sign is unsure.", "The remaining notes are on the crystal's structure and ground state.", "The crystal's relaxation began in space group P2_1/m with 8 atoms in the primitive cell, and ended within 0.03 Å of the higher symmetry of space group Cmcm.", "The magnetic order is undecided, since the lowest states are too close to rank with confidence.", "The gap depends on the order: in r²SCAN and on the same k-points, another state, with a net moment of 1.0 μB per formula unit, has a gap that is 0.27 eV narrower."]}, "run_times": {"this_property": ["r²SCAN relaxation in a fixed cell, 9 runs (16 atoms, 180 k-points, spin-polarised): from 14 s (2 steps) to 31 s (6 steps) on 16 vCPUs (AMD EPYC), summing to 3.5 min.", "r²SCAN single point with band energies, 3 runs (16 atoms, 180 k-points, spin-polarised): from 14 s (bands at 58 k-points) to 20 s (bands at 57 k-points) on 16 vCPUs (AMD EPYC), summing to 51 s.", "Together these used 70 vCPU-minutes."]}}